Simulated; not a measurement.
{"formula": "SrPt2InSb", "space_group": "P2_1/m", "property": "relaxed structure and formation energy", "method": {"name": "r²SCAN", "program": "our DFT code", "known_error": "On compounds other than oxides and halides in our tests, it missed measured formation enthalpies by 0.06 eV per atom and volumes by 1.6% on average. Its competing phases and elements may have used any of our builds. Put on one zero, their energies agreed within 0.13 meV per atom in nine of ten, but about one magnetic run in fifty ended in another state."}, "notes": ["A learned potential took the relaxation's first steps, and DFT finished it. No distortion of lower symmetry was looked for, except any that an order of spins or orbitals brings, so the crystal may be unstable against one.", "The values with spin–orbit coupling rest on a further run, with no atom moved. All the others leave it out. In our tests on six compounds, our DFT code and VASP differed by 0.01 eV per atom on average in the coupling's effect on the formation energy.", "The hull is built from a list of measured and predicted phases of these elements, in the same method. Most of those were relaxed by a learned potential and then loosely by DFT, which in a few left the potential's cell as it was.", "In our tests the cohesive energies of 22 transition metals missed by 0.4 eV per atom on average, and a compound carries its elements' errors in proportion.", "The states at the Fermi level are averaged over about 0.1 eV.", "A label such as Pt1 counts that element's sites, in the structure's order.", "Our list of phases has no other structure of this formula, so none was compared."], "values": {"formation_energy_eV_per_atom": -0.869, "energy_above_hull_meV_per_atom": 35, "cohesive_energy_eV_per_atom": 4.49, "band_gap_eV": 0.0, "states_at_fermi_level_per_eV_per_atom": 0.5, "unenhanced_sommerfeld_coefficient_mJ_per_K2_per_mol_of_atoms": 1.18, "density_g_per_cm3": 10.23, "volume_Å3_per_atom": 23.19, "magnetic_order": "none", "formation_energy_with_spin_orbit_eV_per_atom": -0.839, "band_gap_with_spin_orbit_eV": 0.0, "states_at_fermi_level_with_spin_orbit_per_eV_per_atom": 0.5, "dimensions_of_bonding": 3, "is_polar": false, "nearest_neighbours_Å": {"Pt–Sb": 2.61, "Pt–In": 2.73, "Sr–Pt": 3.2}, "neighbours": {"Sr": "8 Pt at 3.20 to 3.83 Å, 4 Sb (2 at 3.45 and 2 at 3.63 Å) and 4 In (2 at 3.55, 1 at 3.65 and 1 at 3.68 Å) [1 more Sb at 3.93 Å]", "Pt1": "1 Sb at 2.61 Å, 4 In (2 at 2.73, 1 at 2.75 and 1 at 2.76 Å) and 4 Sr (2 at 3.50 and 2 at 3.57 Å)", "Pt2": "4 Sb (2 at 2.68, 1 at 2.70 and 1 at 2.73 Å), 2 Pt at 2.88 Å and 4 Sr (1 at 3.20, 2 at 3.50 and 1 at 3.83 Å) [2 more Pt at 3.76 Å]", "In": "4 Pt (2 at 2.73, 1 at 2.75 and 1 at 2.76 Å), 4 In (2 at 3.26 and 2 at 3.32 Å) and 4 Sr (2 at 3.55, 1 at 3.65 and 1 at 3.68 Å) [distorted cuboctahedron]", "Sb": "5 Pt at 2.61 to 2.73 Å and 4 Sr (2 at 3.45 and 2 at 3.63 Å) [1 more Sr at 3.93 Å]"}, "shortest_distances_of_other_pairs_Å": {"Sb–Sb": 3.89}, "lowest_mixture_of_other_formulas": [{"formula": "SrPtSb", "space_group": "I4_1md", "share_of_atoms": 0.6, "formation_energy_eV_per_atom": -1.09, "structure_is_from": "Alexandria"}, {"formula": "PtIn", "space_group": "P6_3/mmc", "share_of_atoms": 0.4, "formation_energy_eV_per_atom": -0.626, "structure_is_from": "OQMD"}], "energy_above_that_mixture_meV_per_atom": 35}, "structure": {"cell": {"a": 4.73, "b": 4.566, "c": 10.745, "beta": 92.19}, "sites": [["Sr", "2e", 0.2365, 0.25, 0.2431], ["Pt", "2e", 0.2652, 0.25, 0.6357], ["Pt", "2e", 0.8154, 0.25, 0.0035], ["In", "2e", 0.7543, 0.25, 0.5039], ["Sb", "2e", 0.3013, 0.25, 0.8791]], "relaxed_in": "r²SCAN", "before_relaxation": {"source": "a calculated one from the Open Quantum Materials Database", "space_group": "P2_1/m", "cell": {"a": 4.788, "b": 4.641, "c": 10.671, "beta": 92.36}, "sites": [["Sr", "2e", 0.2425, 0.25, 0.2418], ["Pt", "2e", 0.2647, 0.25, 0.6354], ["Pt", "2e", 0.8135, 0.25, 0.0029], ["In", "2e", 0.7544, 0.25, 0.503], ["Sb", "2e", 0.2999, 0.25, 0.8806]]}}, "notes_on_the_results": {"notes": ["The formation energy is relative to fcc Sr (ferromagnetic in r²SCAN, unlike the real metal; the moments lower that metal by about 8 meV per Sr atom), fcc Pt, tetragonal In and rhombohedral Sb.", "No lower state came from starting with parallel spins."]}, "run_times": {"relaxation_and_ground_state": ["The learned potential PET-MAD, first guess at the structure, which DFT may not use (10 atoms): 15 s on 4 vCPUs (AMD EPYC).", "Our DFT code, r²SCAN single point, 2 runs (10 atoms): 17 s (144 k-points, light settings) and 19 s (50 k-points, spin-polarised) on 4 vCPUs (AMD EPYC).", "Our DFT code, r²SCAN single point, 3 runs (10 atoms): from 10 s (144 k-points, spin-polarised, light settings) to 16 s (384 k-points) on 16 vCPUs (AMD EPYC), summing to 38 s.", "Our DFT code, r²SCAN relaxation (10 atoms, 168 k-points, 6 steps): 11 s on 16 vCPUs (AMD EPYC).", "Our DFT code, r²SCAN single point with band energies (10 atoms, 196 k-points, bands at 266 k-points): 16 s on 16 vCPUs (AMD EPYC).", "Our DFT code, r²SCAN single point with density of states (10 atoms, 96 k-points, 768-point k-mesh for the density of states): 18 s on 16 vCPUs (AMD EPYC).", "Our DFT code, r²SCAN+SOC single point with density of states (10 atoms, 96 k-points, 768-point k-mesh for the density of states): 56 s on 16 vCPUs (AMD EPYC).", "Together these used 40 vCPU-minutes."]}}